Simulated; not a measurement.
{"formula": "CaNbRu", "space_group": "P4/nmm", "property": "orbital make-up of the electronic states", "method": {"name": "r²SCAN, with Löwdin's projections of the states", "program": "our DFT code", "known_error": "In our tests on 61 crystals, our DFT code and VASP agreed within 0.05 eV on a centre and 1 point on a share nine times in ten, but another choice of orbitals often changes a share by 10 to 60% of itself, and typically moves a centre by 0.1 eV, or by 0.3 for an early metal's d and 0.7 for a metal's p."}, "notes": ["Our DFT code projects the states on free atoms' orbitals, made orthogonal by Löwdin's method, and our own script averages over energy, so counts and shares are approximate.", "A shell's centre is the mean energy of the middle 80% of its filled states, over all its element's atoms, and its marks are the means around their 10% and 90% points. Its count includes its share of the bonds, so a formally empty shell has one too.", "Energies are from the Fermi level, and states are counted down to −12 eV, or −17 for Nb 4d. A shell may have gaps between its marks, so its centre is a mean and needn't be a level. Weight in a distant band can pull a mark far out, and the centre too.", "Densities of states are of both spins, and are converged to about 5%, except beside narrow peaks and in dips. Those at the Fermi level are averaged over about 0.1 eV, so beside a steep edge they take in its tail.", "The rest of the states lies in shells that aren't named, such as most elements' outer s, or in no orbital, as between the atoms. Most metals' empty p shells aren't projected on, so their neighbours' counts and shares take in part of that weight.", "The empty d shell of Ca is projected on for the shares, and not for the counts.", "The d shell of Ca is wide enough to take in part of the neighbours' states, so its weight at the Fermi level can be too high."], "caution": "The crystal's structure or ground state is in some doubt; see the notes after the results.", "values": {"filled_shells": {"Nb 4d": {"electrons_per_atom": 4.3, "centre_eV": -2.48, "lower_mark_eV": -3.9, "upper_mark_eV": -0.5}, "Ru 4d": {"electrons_per_atom": 7.5, "centre_eV": -2.51, "lower_mark_eV": -3.7, "upper_mark_eV": -1.3}}, "states_at_the_fermi_level_per_eV_per_atom": 0.8, "mean_states_per_eV_per_atom_in_ranges_from_the_fermi_level": {"−1.5 to 0 eV": 0.67, "−0.3 to 0 eV": 0.75, "0 to 0.3 eV": 0.88, "0 to 1.5 eV": 0.72}, "shares_at_the_fermi_level_percent": {"Nb 4d": 40, "Ru 4d": 19, "Ca 3d": 17, "the rest": 23}, "states_at_the_fermi_level_per_eV_per_atom_of_its_element": {"Ca 3d": 0.41, "Nb 4d": 0.97, "Ru 4d": 0.47}}, "structure": {"origin_choice": 2, "cell": {"a": 4.419, "c": 7.109}, "sites": [["Ca", "2c", 0.25, 0.25, 0.354], ["Nb", "2a", 0.75, 0.25, 0], ["Ru", "2c", 0.25, 0.25, 0.822]], "relaxed_in": "r²SCAN", "starting_structure": "a calculated one from the Alexandria database"}, "ground_state": {"method": "r²SCAN", "program": "our DFT code", "energy_above_hull_meV_per_atom": 104, "magnetic_order": "ferromagnetic"}, "notes_on_the_results": {"notes": ["Within 1.5 eV of the Fermi level the density of states, per eV and atom and averaged over about 0.1 eV, is highest (1.16) at the upper end of that range. Within 1.5 eV of the Fermi level it is lowest (0.35) at −0.75 eV.", "The remaining notes are on the crystal's structure and ground state.", "DFT often gives a metal weak moments that the real one lacks, so this one's may not be real."]}, "run_times": {"this_property": ["Our DFT code, r²SCAN single point with density of states, 2 runs (6 atoms, 320 k-points, 2,250-point k-mesh for the density of states, spin-polarised): 14 to 42 s each on 16 vCPUs.", "Of these, the runs added for the analysis of the shells (methods run: r²SCAN) used 11 vCPU-minutes.", "Of these, the runs added for the analysis of the Fermi level (methods run: r²SCAN) used 3.7 vCPU-minutes.", "A calculation may also rest on runs that weren't added for it."]}}